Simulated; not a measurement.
{"title": "SiH₂(g) + H* → SiH₃*, at a surface Si atom on H-covered Si₀.₅Ge₀.₅(001)-2×1, strained to the lattice of Si (−2.0%)", "sort": "insertion in a surface bond", "process": "epitaxy on Si₀.₅Ge₀.₅ from the vapour, or its doping, pretreatment or contamination", "equation": "SiH₂(g) + H* → SiH₃*", "surface": "H-covered Si₀.₅Ge₀.₅(001)-2×1, strained to the lattice of Si (−2.0%): rows of dimers, eight to a cell. Each dangling bond bears H. The site is a surface Si atom. In the equation, * marks a group on the surface.", "molecules": ["silylene"], "series": [{"series": "insertion in a surface bond, as the crystal changes (reaction: SiH₂(g) + H* → SiH₃*; face: (001)-2×1; cover of the other sites: H; strain: that of growth on Si; at a surface Si atom)", "what_changes": "the crystal", "here": "Si₀.₅Ge₀.₅"}, {"series": "insertion in a surface bond, as the reaction changes (crystal: Si₀.₅Ge₀.₅; face: (001)-2×1; cover of the other sites: H; strain: that of growth on Si; at a surface Si atom)", "what_changes": "the reaction", "here": "SiH₂(g) + H* → SiH₃*"}], "method": {"slab": "The slab has 7 atomic layers, and was built, before its strain, at the weighted mean of the r²SCAN+rVV10 lattice constants of Si and Ge. Its atoms are in one fixed random arrangement, apart from the site's, and other arrangements would give other values. Its lowest two layers are held, as is the underside's ending of H. The top's reconstruction and cover were chosen, and weren't tested against others. For this record DFT relaxed all but the 64 held atoms of the slab's 160 (Ge₅₅Si₅₇H₄₈), in a periodic cell of 15.37 by 15.37 Å at 90° (2.36 nm²) that is 27.5 Å high.", "dft": "Plane-wave PAW DFT in our DFT code, with a cutoff of 510 eV (around which the plane waves fade out), the single k-point (0.25, 0.25), Gaussian smearing of 0.02 eV and a dipole correction. Each gas is one molecule in a box, at the same cutoff. Structures were converged on r²SCAN+rVV10's own forces, to 0.03 eV/Å unless a doubt says otherwise, by our optimiser, in which a learned potential only chooses the next point. Each energy is then a single point with a search for lower electronic states, magnetic ones included. The values in HSE06-D3(BJ), rev-vdW-DF2, RPBE and ωB97M-V are such single points on r²SCAN+rVV10's structures, and not those methods' own minima or saddles. RPBE has no dispersion term, so can put a state that dispersion binds, as it does a large adsorbed molecule, far too high.", "search": "Paths were searched with the potential PET-MAD (PET-MAD-S 1.6, learned from r²SCAN without spin), with D3(BJ) added. From 1 choice of reacting atoms it relaxed 112 poses with the bonds half made, tried to climb from 18 of them to saddles, and drove the bonds from 10 other starts, and found 11 paths, repeats included. One of the lowest paths was then tried in DFT. A lower path, or another reaction altogether, may exist. Any barrier between the gas and the path's start wasn't searched for in DFT.", "clusters": "A value “on a cluster” is the slab's in ωB97M-V, plus the named method's less ωB97M-V's on H12GeSi4, which is cut from each structure around the reacting atoms, with H on its 8 cut bonds. A gas is its own cluster. Those runs are our DFT code's, all-electron and scalar-relativistic, with the functionals in x2c-TZVPPall with added diffuse functions, and with no counterpoise correction. CCSD(T) is on restricted Hartree–Fock orbitals, with a frozen core and frozen natural orbitals, in x2c-TZVPPall, and MP2 adds the step to x2c-QZVPPall with diffuse functions, without extrapolating. Whatever the cluster leaves out, such as most of a molecule's binding by dispersion, stays the hybrid's. As a test of the cut, the change from r²SCAN+rVV10 to ωB97M-V in the reaction energy differs by 0.05 eV between cluster and slab, or 2% of that value.", "zero_point_terms": "They are harmonic, from the vibrations of 9 atoms at and around the reacting bonds, with all the others held. Each is for r²SCAN+rVV10's own states, and needn't suit a method whose value is between others.", "warnings": "The optimiser's points go through the program's interface for dynamics, which can warn of a trajectory's energy whenever the search jumps to an unrelated structure. A real change of electronic state at a given structure shows against its single point, and is then listed as a doubt."}, "known_errors": ["This sort of step hasn't been checked against measurements. Where 17 of our saddles' energies from the gas were set against experiments, mostly for small molecules on silicon and metals, r²SCAN+rVV10 was off by 0.38 eV on average (70% of their mean size), and too low in 16. On the same structures the error was 0.30 eV (55%) in rev-vdW-DF2, 0.28 eV (51%) in RPBE.", "In 94 random steps of this kind, a second search with two to four times the tries found a path more than 0.1 eV lower, or one with no barrier, in 6, where barriers averaged 1.0 eV. Six slower ones hadn't ended, and neither search can find a mechanism that wasn't among its routes.", "On our structures, mostly of non-metals, VASP's single points repeated 133 of r²SCAN+rVV10's barriers to 0.008 eV on average (1% of their mean size), and 159 reaction energies to 0.012 eV (1%). A finer k-mesh moved such values by under 0.01 eV on average (under 1%), and by 0.17 eV at most.", "Energies are electronic ones, extrapolated to no smearing, with no zero-point, thermal or entropy terms and no spin–orbit coupling. They hold for this slab and coverage, and the slab's size wasn't varied for this case."], "doubts": ["Some of these results are doubtful; see the notes after them."], "reacting_bonds": {"site_and_mechanism": "the Si atom enters the Si–H bond", "bonds_to_form": ["Si161–Si11", "Si161–H159"], "bonds_to_break": ["Si11–H159"]}, "outcome": "No barrier was found along this path. DFT followed it downhill to the reacted state. It starts 0.18 eV below the reactants apart, with the gas's nearest atom 3.0 Å from one of the surface's.", "values": [{"quantity": "barrier from the path's start to its end", "definition": "No saddle was found, in r²SCAN+rVV10. The other methods didn't test that.", "eV": {"r²SCAN+rVV10": 0.0}}, {"quantity": "reaction energy", "definition": "The energy of the path's end less that of the reactants apart. It's negative where the step releases energy. The product is the minimum in which this path ends, and may not be the lowest.", "eV": {"r²SCAN+rVV10": -2.99, "CCSD(T) on a cluster": -2.74, "HSE06-D3(BJ)": -3.05, "rev-vdW-DF2": -2.76, "RPBE": -2.47, "ωB97M-V": -2.68}, "agreement": "The slab's 4 methods with dispersion agree on the sign, and span 0.37 eV, or 12% of r²SCAN+rVV10's value. RPBE, without dispersion, has the same sign as r²SCAN+rVV10.", "zero_point_term_to_add_eV": {"r²SCAN+rVV10": 0.15}}], "states": {"about": "All of these are r²SCAN+rVV10's, unless a key names another method. An atom's number is its place in the cell, and a bonded neighbour is any atom within about 1.3 times the sum of the covalent radii, which at a saddle can be a mere contact. Energies count from the surface before the step, with any arriving gas far away. Stiff vibrations are the harmonic ones above 1300 cm⁻¹, of the atoms around the reacting bonds alone. Bader's charges are left out where their basins were doubtful, and on a slab with covalent bonds between like atoms, where their signs can mislead. Löwdin's are on another scale, and are too positive by the electrons that their orbitals miss, as their mean shows. A slab's gap and edges are those of the whole thin slab at its k-points, surface states and underside included, so they aren't the material's own. Those points omit Γ, so they can overstate even the slab's gap, and serve only to compare states. Where a molecule has no bound empty level, its LUMO is a state of its box. The dipole is the whole cell's, and is positive where its positive end is on top.", "in_order": [{"state": "the surface before the step", "is": "a minimum", "lengths_Å": {"Si11–H159": 1.49}, "stiff_vibrations_per_cm": [2156, 2163], "bonded_neighbours_Å": {"Si11": "H159 1.49, Si27 2.34, Si12 2.39, Ge23 2.38", "H159": "Si11 1.49"}, "loewdin_charges_e": {"Si11": 0.17, "H159": -0.04, "mean of all atoms": 0.03}, "gap_eV": {"r²SCAN+rVV10": 1.87, "HSE06-D3(BJ)": 2.3}, "band_edges_from_the_vacuum_eV": {"r²SCAN+rVV10": {"highest_filled": -5.06, "lowest_empty": -3.19}, "HSE06-D3(BJ)": {"highest_filled": -5.27, "lowest_empty": -2.97}}, "dipole_e_Å": 0.24}, {"state": "the arriving gas", "is": "a molecule of SiH₂", "stiff_vibrations_per_cm": [2040, 2044], "bonded_neighbours_Å": {"Si161": "H163 1.52, H162 1.52"}, "loewdin_charges_e": {"Si161": 0.29, "mean of all atoms": 0.05}, "homo_lumo_gap_eV": {"r²SCAN+rVV10": 2.58, "HSE06-D3(BJ)": 3.01}}, {"state": "the path's start", "is": "no minimum, but the point from which DFT's free relaxation began, as the potential's search placed it", "energy_eV": -0.18, "lengths_Å": {"Si161–Si11": 4.17, "Si161–H159": 2.98, "Si11–H159": 1.51}}, {"state": "the path's end", "is": "a minimum", "energy_eV": -2.99, "lengths_Å": {"Si161–Si11": 2.33, "Si161–H159": 1.49, "Si11–H159": 3.18}, "stiff_vibrations_per_cm": [2156, 2195, 2207, 2210], "bonded_neighbours_Å": {"Si11": "Si161 2.33, Si27 2.35, Si12 2.40, Ge23 2.39", "H159": "Si161 1.49", "Si161": "H159 1.49, H162 1.49, H163 1.49, Si11 2.33"}, "loewdin_charges_e": {"Si11": 0.02, "H159": -0.06, "Si161": 0.41, "mean of all atoms": 0.03}, "gap_eV": {"r²SCAN+rVV10": 1.87, "HSE06-D3(BJ)": 2.29}, "dipole_e_Å": 0.24}]}, "structures": {"about": "Positions in Å of the reacting groups and the atoms that hold them, with the vacuum along +z. The slab is periodic in its plane, so two bonded atoms may be printed a cell apart. The minima and saddles are r²SCAN+rVV10's.", "the path's start": "Si11 8.46 7.77 15.35; Si12 10.86 7.73 15.33; Ge23 7.81 5.80 14.16; Si27 7.85 9.63 14.05; H159 7.93 7.84 16.76; Si161 8.91 9.11 19.27; H162 9.16 7.78 19.98; H163 7.53 9.23 19.91", "the path's end": "Si11 8.44 7.77 15.32; Si12 10.84 7.72 15.31; Ge23 7.81 5.80 14.13; Si27 7.85 9.63 14.02; H159 7.83 6.70 18.25; Si161 7.58 7.94 17.48; H162 8.22 9.08 18.20; H163 6.11 8.18 17.42"}, "notes_on_the_results": {"doubts": ["The single point of the arriving gas has a force of 0.24 eV/Å, where the run that made its structure had 0.01."]}, "run_times": ["relaxations with the learned potential PET-MAD and D3(BJ) (160 atoms): 22 s on 8 vCPUs (Intel Xeon).", "search for the step's paths with the learned potential PET-MAD and D3(BJ) (163 atoms): 2,973 s on 16 vCPUs (Intel Xeon).", "r²SCAN+rVV10 relaxation in our DFT code, with the learned potential PET-MAD choosing the steps, 3 runs (160 to 163 atoms): 112 to 327 s each on 16 vCPUs (AMD EPYC).", "r²SCAN+rVV10 single point in our DFT code, with a search for lower electronic states, 5 runs (160 to 163 atoms): 184 to 1,049 s each on 16 vCPUs (AMD EPYC).", "r²SCAN+rVV10 relaxation of a molecule in our DFT code, with the learned potential PET-MAD choosing the steps (3 atoms): 16 s on 8 vCPUs (AMD EPYC).", "r²SCAN+rVV10 single point of a molecule in our DFT code, with a search for lower electronic states (3 atoms): 55 s on 8 vCPUs (AMD EPYC).", "r²SCAN+rVV10 search for saddles and their ends in our DFT code, with the learned potential PET-MAD choosing the steps (163 atoms): 613 s on 16 vCPUs (AMD EPYC).", "rev-vdW-DF2 single point of a molecule in our DFT code, with a search for lower electronic states (3 atoms): 14 s on 8 vCPUs (AMD EPYC).", "RPBE single point of a molecule in our DFT code, with a search for lower electronic states (3 atoms): 8 s on 8 vCPUs (AMD EPYC).", "HSE06-D3(BJ) single point of a molecule in our DFT code, with a search for lower electronic states (3 atoms): 20 s on 8 vCPUs (AMD EPYC).", "ωB97M-V single point of a molecule in our DFT code, with a search for lower electronic states (3 atoms): 45 s on 8 vCPUs (AMD EPYC).", "rev-vdW-DF2 single point in our DFT code, with a search for lower electronic states, 2 runs (160 to 163 atoms): 110 to 121 s each on 16 vCPUs (AMD EPYC).", "RPBE single point in our DFT code, with a search for lower electronic states, 2 runs (160 to 163 atoms): 153 to 154 s each on 16 vCPUs (AMD EPYC).", "HSE06-D3(BJ) single point in our DFT code, with a search for lower electronic states, 2 runs (160 to 163 atoms): 28 to 34 s each on one H200.", "ωB97M-V single point in our DFT code, with a search for lower electronic states, 2 runs (160 to 163 atoms): 94 to 100 s each on one H200.", "r²SCAN+rVV10 force constants by finite differences in our DFT code, 2 runs (160 to 163 atoms): 844 to 1,132 s each on 16 vCPUs (AMD EPYC).", "r²SCAN+rVV10 force constants by finite differences in our DFT code (3 atoms): 43 s on 8 vCPUs (AMD EPYC).", "single points of a molecule or a capped cluster in HSE06-D3(BJ), ωB97M-V, r²SCAN+rVV10, in a triple-zeta basis, in our DFT code, 3 runs (3 to 17 atoms): 4 to 14 s each on 8 vCPUs (AMD EPYC, Intel Xeon).", "CCSD(T) of a molecule or a capped cluster in a triple-zeta basis, with MP2 in a quadruple-zeta one, in our DFT code, 2 runs (3 to 14 atoms): 5 to 43 s each on 8 vCPUs (AMD EPYC, Intel Xeon).", "CCSD(T) of a molecule or a capped cluster in a triple-zeta basis, with MP2 in a quadruple-zeta one, in our DFT code (17 atoms): 42 s on 16 vCPUs (AMD EPYC)."]}